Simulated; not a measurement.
{"formula": "K2AlF5·H2O", "space_group": "Cmcm", "property": "spin–orbit splittings at the band edges", "method": {"name": "r²SCAN with spin–orbit coupling", "program": "dft", "known_error": "In our tests on 11 semiconductors with no atom heavier than tellurium, r²SCAN's split-off energies were typically 5% under the measured ones (in Carrier and Wei, arXiv:cond-mat/0403409), while its gaps are usually too narrow, and its spin splittings have had only one test against measurement (Sakano et al., arXiv:1205.3005)."}, "notes": ["The bands, and so the gap, were made self-consistent with spin–orbit coupling, with no atom moved.", "The crystal has an inversion, which with time reversal keeps every level twofold, so no band's spins are split.", "The remaining notes are on the crystal's structure and ground state.", "The gap in r²SCAN is typically 20 to 30% too narrow, by our tests."], "values": {"r²SCAN_gap_without_the_coupling_eV": 7.12, "r²SCAN_gap_with_the_coupling_eV": 7.12, "valence_top_at": "Γ", "conduction_bottom_at": "Γ", "valence_spin_splitting_meV": 0, "valence_spin_splitting_coefficient_α_eV_Å": 0, "conduction_spin_splitting_meV": 0, "conduction_spin_splitting_coefficient_α_eV_Å": 0}, "structure": {"cell": {"a": 9.045, "b": 7.992, "c": 7.489}, "sites": [["K", "8g", 0.2161, 0.2809, 0.25], ["Al", "4a", 0, 0, 0], ["O", "4c", 0, 0.5315, 0.25], ["H", "8f", 0, 0.3938, 0.6474], ["F", "4c", 0, 0.0016, 0.25], ["F", "8e", 0.1967, 0, 0], ["F", "8f", 0, 0.2238, 0.5]], "relaxed_in": "r²SCAN", "starting_structure": "a measured one from the Crystallography Open Database"}, "ground_state": {"method": "r²SCAN", "program": "dft", "energy_above_hull_meV_per_atom": 0, "magnetic_order": "none"}, "notes_on_the_results": {"notes": ["Without the coupling, neither edge is a threefold level that lies clear of the other bands, so no split-off energy is given."]}, "run_times": {"this_property": ["r²SCAN+SOC single point with band energies (22 atoms, 36 k-points, with a search for the band edges over many further k-points): 13 s on 16 vCPUs (AMD EPYC)."]}}